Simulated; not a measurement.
{"formula": "LaOS", "space_group": "Cmce", "property": "dielectric response", "method": {"name": "r²SCAN perturbation theory, at 0 K", "program": "dft", "known_error": "In our tests against measurements, in r²SCAN, electronic permittivities of main-group and closed-shell compounds were typically 4% too high (65 crystals), and static ones under 20 were 4% off (85, mostly measured at room temperature)."}, "notes": ["The indices and the reflectance, at normal incidence, hold well below the gap and above the vibrations, and the polarisability is by Clausius and Mossotti's relation. A single permittivity is a mean over directions, and the single index and the reflectance follow from the mean electronic permittivity. The principal indices are listed lowest first, and the birefringence is their spread.", "Tensors have x along a and y in the plane of a and b, and a Born tensor is that of the atom at its site's listed position, with a row for each direction of the field.", "The listed frequencies are harmonic, at Γ and transverse, with each degenerate set given once. Stability away from Γ wasn't calculated.", "The remaining notes are on the crystal's structure and ground state.", "The gap in r²SCAN is typically 20 to 30% too narrow, by our tests."], "caution": "Some of these results are doubtful; see the notes after them.", "structure": {"cell": {"a": 13.27, "b": 5.95, "c": 5.945}, "sites": [["La", "8d", 0.1612, 0, 0], ["O", "8e", 0.25, 0.2442, 0.25], ["S", "8f", 0, 0.1247, 0.625]], "relaxed_in": "r²SCAN", "starting_structure": "a calculated one from the Materials Project"}, "values": {"static_permittivity": 15.3, "electronic_permittivity": 5.32, "ionic_permittivity": 9.95, "refractive_index": 2.31, "principal_refractive_indices": [2.15, 2.381, 2.384], "birefringence": 0.234, "reflectance_below_the_gap": 0.156, "electronic_polarisability_Å3_per_formula_unit": 8.27, "static_permittivity_tensor": [[12.6, 0, 0], [0, 16.4, 0], [0, 0, 16.8]], "electronic_permittivity_tensor": [[4.62, 0, 0], [0, 5.67, 0], [0, 0, 5.68]], "born_charges_e": [{"site": "La", "mean": 4.18, "tensor": [[3.99, 0, 0], [0, 4.27, 0.27], [0, -0.1, 4.28]]}, {"site": "O", "mean": -2.84, "tensor": [[-2.55, 0, -0.14], [0, -2.98, 0], [-0.15, 0, -2.98]]}, {"site": "S", "mean": -1.34, "tensor": [[-1.44, 0, 0], [0, -1.29, 0.57], [0, 0.58, -1.3]]}], "infrared_active_frequencies_cm-1": [112, 114, 118, 167, 189, 190, 204, 257, 258, 284, 301, 418], "permittivity_that_each_adds": [0.94, 0.9, 0.0, 2.02, 0.47, 0.31, 0.13, 1.11, 0.02, 2.25, 1.19, 0.61], "other_optical_frequencies_cm-1": [106, 111, 124, 125, 127, 142, 170, 192, 195, 202, 212, 243, 264, 278, 292, 398, 399, 482, 498, 501, 503], "highest_polar_longitudinal_frequency_cm-1": 508}, "measured": ["Measured: highest zone-centre phonon 498 cm⁻¹ (powder, Raman)."], "ground_state": {"method": "r²SCAN", "program": "dft", "energy_above_hull_meV_per_atom": 0, "magnetic_order": "none"}, "notes_on_the_results": {"notes": ["The k-mesh may be coarse for the vibrations. It wasn't refined further, since a small error in their forces would change the static permittivity by under 4%.", "Of the 9.95 that the ions add to the mean permittivity, 2.25 comes from the vibration at 284 cm⁻¹ (kinetic energy 87% O and 12% La), 2.02 from that at 167 cm⁻¹ (78% S and 21% La) and 1.19 from that at 301 cm⁻¹ (94% O). The lowest vibration that adds 0.1 or more is at 112 cm⁻¹ (84% S and 14% La), and adds 0.94. The polar vibrations' mean frequency, weighted by what each adds and taken over inverse squares, is 181 cm⁻¹.", "The lowest optical vibration's kinetic energy is 79% S and 20% La, and the highest one's 94% O.", "The structure's symmetry forbids piezoelectricity.", "The remaining notes are on the crystal's structure and ground state.", "The crystal's relaxation began in space group Pbcm with 24 atoms in the primitive cell, and ended within 0.03 Å of the higher symmetry of space group Cmce."]}, "run_times": {"this_property": ["r²SCAN DFPT Γ-point phonons, permittivity and Born charges with their ground state (12 atoms, 64 k-points, further k-points of its own for the field's response): 33 s on 16 vCPUs (AMD EPYC)."]}}